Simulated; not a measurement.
{"formula": "CrB", "space_group": "Cmcm", "property": "relaxed structure and ground state", "method": {"name": "revPBE+D3", "program": "dft", "in_general": "The crystal is relaxed with density functional theory in a plane-wave PAW code, using revPBE+D3, with spin. That is revPBE, a GGA functional, with the D3(BJ) correction for dispersion forces. DFT starts from a learned potential's guess (PET-MAD or PET-OMat) where that lies near the starting structure, and from the starting structure too where the guess goes far. A few collinear magnetic orders are tried wherever a moment survives, and the relaxation keeps the starting symmetry unless such an order lowers it. All this is at 0 K, for perfectly ordered crystals, without zero-point energy, spin–orbit coupling or a Hubbard U."}, "structure": {"cell": {"a": 2.882, "b": 7.746, "c": 2.879}, "sites": [["Cr", "4c", 0, 0.146, 0.25], ["B", "4c", 0, 0.4349, 0.25]], "relaxed_in": "revPBE+D3", "starting_structure": "a measured one from the Crystallography Open Database", "before_relaxation": {"space_group": "Cmcm", "cell": {"a": 2.969, "b": 7.858, "c": 2.932}, "sites": [["Cr", "4c", 0, 0.1445, 0.25], ["B", "4c", 0, 0.435, 0.25]]}}, "values": {"volume_Å3_per_atom": 8.03, "density_g_per_cm3": 6.49, "formation_energy_eV_per_atom": -0.607, "band_gap_eV": 0.0, "magnetic_order": "none"}, "measured": ["Measured at an unlisted temperature: a = 2.969 Å, b = 7.858 Å and c = 2.932 Å (Wyckoff, Crystal Structures, volume 1, 1963; COD 9008948). The relaxed volume is 6.0% smaller. In the measured cell, the relaxed fractional coordinates put every atom within 0.02 Å of its measured place."], "notes_on_the_results": {"notes": ["Relaxed CrB: space group Cmcm, 4 atoms in the primitive cell, 8.03 Å³ per atom, 6.49 g/cm³", "Neighbours: Cr has 7 B (4 at 2.13, 2 at 2.18 and 1 at 2.24 Å) and 10 Cr (4 at 2.60, 2 at 2.68 and 4 at 2.88 Å). B has 2 B at 1.76 Å (110° apart) and 7 Cr (4 at 2.13, 2 at 2.18 and 1 at 2.24 Å).", "Formation energy: −0.607 eV per atom, from antiferromagnetic bcc Cr (space group Im-3m) and α-rhombohedral B (space group R-3m).", "Magnetism: no moments. No lower state came from starting with parallel or opposed spins.", "Band gap (revPBE+D3): none, so it is a metal. The density of states at the Fermi level, averaged over about 0.1 eV, is 0.65 per eV per atom."]}, "run_times": {"this_calculation": ["revPBE+D3 single point, 20 runs: from 4 s (4 atoms, 972 k-points, light settings) to 9 s (8 atoms, 540 k-points, spin-polarised, light settings) on 4 vCPUs (AMD EPYC), summing to 2.0 min.", "revPBE+D3 single point (8 atoms, 486 k-points, spin-polarised, light settings): 7 s on 16 vCPUs (AMD EPYC).", "revPBE+D3 relaxation (4 atoms, 1,200 k-points, 6 steps): 8 s on 4 vCPUs (AMD EPYC).", "revPBE+D3 relaxation (4 atoms, 6,912 k-points, 7 steps): 7 s on 16 vCPUs (AMD EPYC).", "revPBE+D3 single point with band energies (4 atoms, 1,350 k-points, bands at 1,002 k-points): 7 s on 4 vCPUs (AMD EPYC).", "s-dftd3, D3 dispersion energies at several volumes (4 atoms): 1 s on 4 vCPUs (Intel Xeon).", "Together these used 13 vCPU-minutes."]}}